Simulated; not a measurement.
{"formula": "C16H12F4N2", "space_group": "P2_1/c", "property": "spin–orbit splittings at the band edges", "method": {"name": "r²SCAN with spin–orbit coupling", "program": "dft", "known_error": "In our tests on 11 semiconductors with no atom heavier than tellurium, r²SCAN's split-off energies were typically 5% under the measured ones (in Carrier and Wei, arXiv:cond-mat/0403409), while its gaps are usually too narrow, and its spin splittings have had only one test against measurement (Sakano et al., arXiv:1205.3005)."}, "notes": ["The bands, and so the gap, were made self-consistent with spin–orbit coupling, with no atom moved.", "The crystal has an inversion, which with time reversal keeps every level twofold, so no band's spins are split.", "Coordinates of k are in the reciprocal axes of the conventional cell.", "The remaining notes are on the crystal's structure and ground state.", "In a crystal of molecules, the gap in r²SCAN+rVV10 was typically 35 to 45% narrower than by G₀W₀ in our tests."], "values": {"r²SCAN_gap_without_the_coupling_eV": 3.43, "r²SCAN_gap_with_the_coupling_eV": 3.42, "valence_top_at": "near k = (0.35, 0, −0.42)", "conduction_bottom_at": "near k = (0.05, 0, −0.46)", "valence_spin_splitting_meV": 0, "valence_spin_splitting_coefficient_α_eV_Å": 0, "conduction_spin_splitting_meV": 0, "conduction_spin_splitting_coefficient_α_eV_Å": 0}, "structure": {"cell": {"a": 7.047, "b": 10.424, "c": 10.005, "beta": 118.28}, "sites": [["C", "4e", 0.1096, 0.0237, 0.0609], ["C", "4e", 0.1947, 0.0422, 0.3133], ["C", "4e", 0.2232, 0.6235, 0.0094], ["C", "4e", 0.2429, 0.0014, 0.4656], ["C", "4e", 0.2613, 0.6556, 0.154], ["C", "4e", 0.3088, 0.0928, 0.5815], ["C", "4e", 0.3224, 0.559, 0.2623], ["C", "4e", 0.3464, 0.0669, 0.7272], ["H", "4e", 0.1112, 0.1287, 0.0646], ["H", "4e", 0.189, 0.1465, 0.297], ["H", "4e", 0.2316, 0.5072, 0.5293], ["H", "4e", 0.2384, 0.7539, 0.1799], ["H", "4e", 0.3521, 0.5834, 0.3758], ["H", "4e", 0.3962, 0.1435, 0.8102], ["N", "4e", 0.1597, 0.5344, 0.705], ["F", "4e", 0.1608, 0.7178, 0.9056], ["F", "4e", 0.3402, 0.2136, 0.5481]], "relaxed_in": "r²SCAN+rVV10", "starting_structure": "a measured one from the Crystallography Open Database"}, "ground_state": {"method": "r²SCAN+rVV10", "program": "dft", "energy_above_hull_meV_per_atom": 349, "magnetic_order": "none"}, "notes_on_the_results": {"notes": ["Without the coupling, neither edge is a threefold level that lies clear of the other bands, so no split-off energy is given.", "The remaining notes are on the crystal's structure and ground state.", "Its volume ends 6% smaller than in the measured structure from which it began. The calculation leaves out thermal and zero-point expansion."]}, "run_times": {"this_property": ["r²SCAN single point, 2 runs (68 atoms): 10 s (60 k-points) and 12 s (20 k-points) on 16 vCPUs.", "r²SCAN single point with band energies, 3 runs (68 atoms, 20 k-points): from 11 s (bands at 37 k-points) to 33 s (bands at 70 k-points) on 16 vCPUs, summing to 66 s.", "r²SCAN+SOC single point with band energies (68 atoms, 20 k-points, with a search for the band edges over many further k-points): 24 s on 16 vCPUs (AMD EPYC).", "Together these used 30 vCPU-minutes."]}}